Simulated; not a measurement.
{"formula": "Pt6Cu5Ga", "space_group": "Immm", "property": "relaxed structure and formation energy", "method": {"name": "r²SCAN", "program": "our DFT code", "known_error": "On alloys and other crystals with few anions or none in our tests, it missed measured formation enthalpies by 0.05 eV per atom and volumes by 1.5% on average. Its competing phases and elements may have used any of our builds. Put on one zero, their energies agreed within 0.13 meV per atom in nine of ten, but about one magnetic run in fifty ended in another state."}, "notes": ["A learned potential took the relaxation's first steps, and DFT finished it. No distortion of lower symmetry was looked for, except any that an order of spins or orbitals brings, so the crystal may be unstable against one.", "The values with spin–orbit coupling rest on a further run, with no atom moved. All the others leave it out. In our tests on six compounds, our DFT code and VASP differed by 0.01 eV per atom on average in the coupling's effect on the formation energy.", "The hull is built from a list of measured and predicted phases of these elements, in the same method. Most of those were relaxed by a learned potential and then loosely by DFT, which in a few left the potential's cell as it was.", "In our tests the cohesive energies of 22 transition metals missed by 0.4 eV per atom on average, and a compound carries its elements' errors in proportion.", "The states at the Fermi level are averaged over about 0.1 eV.", "A label such as Pt1 counts that element's sites, in the structure's order.", "The formation energy is relative to fcc Pt, fcc Cu and α-Ga.", "Our list of phases has no other structure of this formula, so none was compared."], "values": {"formation_energy_eV_per_atom": -0.295, "energy_above_hull_meV_per_atom": 6, "cohesive_energy_eV_per_atom": 4.99, "band_gap_eV": 0.0, "states_at_fermi_level_per_eV_per_atom": 0.41, "unenhanced_sommerfeld_coefficient_mJ_per_K2_per_mol_of_atoms": 0.96, "density_g_per_cm3": 15.84, "volume_Å3_per_atom": 13.61, "magnetic_order": "none", "formation_energy_with_spin_orbit_eV_per_atom": -0.276, "band_gap_with_spin_orbit_eV": 0.0, "states_at_fermi_level_with_spin_orbit_per_eV_per_atom": 0.44, "dimensions_of_bonding": 3, "is_polar": false, "nearest_neighbours_Å": {"Pt–Cu": 2.59, "Pt–Ga": 2.61}, "neighbours": {"Pt1": "2 Ga at 2.61 Å, 6 Cu (2 at 2.64 and 4 at 2.67 Å) and 4 Pt at 2.79 Å [cuboctahedron]", "Pt2": "7 Cu at 2.59 to 2.65 Å, 1 Ga at 2.61 Å and 4 Pt (2 at 2.79 and 2 at 2.80 Å) [cuboctahedron]", "Cu1": "8 Pt (4 at 2.65 and 4 at 2.67 Å) and 4 Cu at 2.77 Å [cuboctahedron]", "Cu2": "8 Pt (4 at 2.64 and 4 at 2.65 Å) and 4 Cu (2 at 2.76 and 2 at 2.77 Å) [cuboctahedron]", "Cu3": "8 Pt (2 at 2.59, 4 at 2.62 and 2 at 2.67 Å), 2 Cu at 2.76 Å and 2 Ga at 2.85 Å [cuboctahedron]", "Ga": "8 Pt at 2.61 Å and 4 Cu at 2.85 Å [cuboctahedron]"}, "shortest_distances_of_other_pairs_Å": {"Ga–Ga": 3.96}, "lowest_mixture_of_other_formulas": [{"formula": "PtCu", "space_group": "R-3m", "share_of_atoms": 0.5, "formation_energy_eV_per_atom": -0.184, "structure_is_from": "the Materials Project"}, {"formula": "Pt3Cu2Ga", "space_group": "C2/m", "share_of_atoms": 0.5, "formation_energy_eV_per_atom": -0.419, "structure_is_from": "our own calculations"}], "energy_above_that_mixture_meV_per_atom": 6}, "structure": {"cell": {"a": 3.955, "b": 6.984, "c": 11.824}, "sites": [["Pt", "4g", 0, 0.2563, 0], ["Pt", "8l", 0, 0.2465, 0.3336], ["Cu", "2b", 0, 0.5, 0.5], ["Cu", "4i", 0, 0, 0.1643], ["Cu", "4j", 0.5, 0, 0.3265], ["Ga", "2c", 0.5, 0.5, 0]], "relaxed_in": "r²SCAN", "before_relaxation": {"source": "a calculated one from the Alexandria database", "space_group": "Immm", "cell": {"a": 3.986, "b": 7.088, "c": 11.94}, "sites": [["Pt", "4g", 0, 0.2561, 0], ["Pt", "8l", 0, 0.2468, 0.3336], ["Cu", "2b", 0, 0.5, 0.5], ["Cu", "4i", 0, 0, 0.1644], ["Cu", "4j", 0.5, 0, 0.3267], ["Ga", "2c", 0.5, 0.5, 0]]}}, "notes_on_the_results": {"notes": ["The relaxed crystal is itself among the listed phases, one from Alexandria.", "No lower state came from starting with parallel spins."]}, "run_times": {"relaxation_and_ground_state": ["The learned potential PET-MAD, first guess at the structure, which DFT may not use (12 atoms): 12 s on 4 vCPUs (AMD EPYC).", "Our DFT code, r²SCAN single point, 5 runs (12 atoms): from 15 s (225 k-points, light settings) to 31 s (540 k-points) on 4 vCPUs (AMD EPYC), summing to 1.8 min.", "Our DFT code, r²SCAN relaxation (12 atoms, 240 k-points, 6 steps): 11 s on 16 vCPUs (AMD EPYC).", "Our DFT code, r²SCAN single point with band energies (12 atoms, 300 k-points, bands at 233 k-points): 16 s on 16 vCPUs (AMD EPYC).", "Our DFT code, r²SCAN single point with density of states (12 atoms, 135 k-points, 1,080-point k-mesh for the density of states): 14 s on 16 vCPUs (AMD EPYC).", "Our DFT code, r²SCAN+SOC single point with density of states (12 atoms, 135 k-points, 1,080-point k-mesh for the density of states): 45 s on 16 vCPUs (AMD EPYC).", "Together these used 31 vCPU-minutes."]}}